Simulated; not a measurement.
{"material": "amorphous SiO₂/largely crystalline HfO₂ with an oxide layer of 50% La and 50% Sr", "family": "dipole layers between amorphous silica and largely crystalline hafnia", "design": {"dopant": "La", "codopant": "Sr", "share": 50}, "added_cations_1e14_per_cm2": {"La": 3.63, "Sr": 3.63}, "method": "Learned potentials made this structure. NEP89 quenched the two films, and PET-MAD relaxed them, and then, with every mass set to 25 u, melted the middle of the stack at 5000 K, held it at 3200 K for 4.5 ps, cooled it to 1400 K in 9 ps and then to 100 K, and relaxed it. r²SCAN at 500 eV (PAW, Γ point, dipole correction) then relaxed it for up to 12 steps, towards 0.12 eV/Å. Atoms tagged 0 stayed where the potentials put them, and those tagged 2 moved as one body. The undoped stacks' and crystalline oxides' values were calculated beforehand in the DFT code, with the same PAW files. A threshold shift is the vacuum step of a blank, which is the same stack with a layer of HfO₂, less this stack's.", "check_against_measurements": "This method missed its check: for six elements, differences between mean shifts were 0.32 V off, where 0.25 was allowed and predicting no change gives 0.44. That supports a large change's direction, and not its size. The other quantities are unchecked. Measured with Sr alone, in other stacks: the most negative of five caps of unknown dose (Kirsch et al., Applied Physics Letters, 2008), whose shifts were 0.25 to 0.6 V in size (Sivasubramani et al., VLSI Symposium 2007).", "limits": "There is no silicon channel, gate metal or fixed charge, and the layer was put at the interface by hand. The potentials have no explicit long-range electrostatics. PET-MAD's energies favour large dipoles more than r²SCAN's do, so it probably exaggerates differences between layers. The slab's free faces can set its gap. The melt's height is fixed by an assumed volume for each oxide, which the added thickness mostly repeats.", "note": "This is one small glass. Its step scatters from glass to glass by 0.6 to 1.2 V, depending on the layer, so only the mean of many is a prediction. A state's shares are as the DFT code divides it among the atoms, and another division would give other shares.", "zero_of_the_shifts": "The blank only adds HfO₂ to HfO₂, which should shift nothing, yet its vacuum step lies 0.26 ± 0.05 V from that of the stack with no layer, for an unknown cause. So the zero of these shifts is unsure by about that much, and those from the blank were mostly more negative than the measured ones.", "threshold_shift_of_all_cells_V": {"mean": -0.976, "standard_error": 0.083, "cells": 127, "mean_from_the_stack_with_no_layer": -0.716}, "r2SCAN": {"vacuum_step_hafnia_less_silica_eV": -0.402, "slab_gap_eV": 3.862, "highest_filled_state_shares": {"Si": 0.0, "O": 0.94, "Hf": 0.05, "Sr": 0.01, "La": 0.0}, "lowest_empty_state_shares": {"Si": 0.04, "O": 0.3, "Hf": 0.01, "Sr": 0.01, "La": 0.65}, "threshold_shift_V": -1.071, "largest_force_left_eV_per_angstrom": 0.099, "dopants": {"La": {"effective_coordination_number": 5.13, "oxygen_bond_angstrom": 2.402, "share_of_its_oxygens_on_Si": 0.72, "share_of_its_oxygens_on_Hf": 0.33}, "Sr": {"effective_coordination_number": 5.26, "oxygen_bond_angstrom": 2.537, "share_of_its_oxygens_on_Si": 0.29, "share_of_its_oxygens_on_Hf": 0.76}}, "Si_O_Si_bridges": 41, "oxygens_on_one_Si": 14, "O_O_bonds": 0}, "structure_from_the_learned_potentials": {"cell_angstrom": [10.5, 10.5, 29.0], "elements": "Si Si O O O O O Si O O Si O O O Si O O O Si O O Si Si O O O O Si O O O O Si O Si O Si O Si O O O O O Si O Si Si Si O O Si Si O O O O O O Si O O O O O Si O Si Si O Si O O O O Hf O Hf Hf Hf O O O O O O Hf Hf Hf O O O Hf Hf Hf O O O O O Hf O O O O Hf Hf O O Hf O Hf O O O Hf Hf O O O Hf Hf O O Hf O Hf Hf O Hf O Hf O O O O O O O O O O O O Sr O O O O La Sr Sr O O La O Sr La O O La O", "tags": "000111010100000011001001000110110001111011011111100000000101101100010110222122122112112112122112112122221111222212121212121111222122111111112222111111111111111111", "positions_angstrom": [[7.484, 8.54, 6.064], [7.099, 0.85, 6.053], [1.597, 6.34, 5.722], [3.71, 1.938, 12.825], [6.179, 3.508, 11.971], [8.423, 0.31, 11.567], [4.735, 9.194, 8.73], [2.875, 8.491, 11.642], [6.748, 2.186, 5.186], [8.796, 1.894, 13.581], [2.865, 2.581, 6.189], [6.34, 3.605, 7.297], [8.898, 7.745, 6.111], [1.711, 3.65, 5.752], [1.023, 4.974, 6.363], [5.766, 0.5, 6.952], [0.628, 5.394, 13.266], [9.709, 7.176, 12.032], [5.43, 6.338, 5.828], [4.28, 2.982, 5.549], [7.831, 2.819, 9.986], [6.027, 9.98, 8.203], [9.657, 0.68, 7.883], [10.062, 4.32, 9.801], [5.428, 6.012, 7.443], [2.886, 7.628, 7.679], [1.308, 4.886, 7.965], [7.299, 4.927, 15.033], [4.202, 7.637, 11.881], [9.919, 5.189, 6.171], [6.764, 0.23, 9.425], [0.914, 4.659, 15.688], [6.574, 5.019, 8.079], [10.076, 2.051, 8.677], [5.82, 3.424, 5.756], [2.354, 3.676, 10.019], [8.034, 10.055, 10.192], [2.923, 10.003, 12.258], [10.338, 5.367, 14.745], [6.456, 7.503, 5.398], [3.445, 1.223, 10.243], [1.175, 5.955, 10.638], [7.07, 8.876, 7.612], [3.805, 5.744, 15.034], [6.386, 3.513, 10.417], [6.663, 5.021, 9.701], [0.687, 6.528, 12.122], [3.918, 0.742, 11.786], [9.592, 1.18, 12.419], [3.097, 2.569, 7.788], [2.08, 8.963, 5.592], [1.762, 10.338, 6.423], [2.645, 7.499, 6.074], [8.332, 1.097, 7.072], [2.472, 10.2, 7.867], [7.482, 9.965, 5.252], [10.321, 6.966, 8.122], [2.521, 8.649, 10.055], [4.007, 6.961, 5.384], [1.175, 4.709, 9.553], [5.405, 0.098, 11.964], [2.395, 1.121, 5.668], [9.284, 10.104, 9.086], [5.007, 3.128, 9.612], [0.201, 0.15, 6.752], [9.241, 6.435, 7.001], [7.943, 5.784, 7.692], [9.457, 2.806, 9.964], [3.154, 8.936, 8.6], [10.14, 2.23, 11.291], [3.466, 2.609, 9.388], [5.884, 4.93, 5.1], [5.636, 4.223, 21.884], [5.638, 7.724, 21.877], [8.164, 0.73, 22.078], [5.192, 6.723, 16.095], [8.161, 7.728, 22.075], [4.38, 0.723, 23.461], [5.763, 0.513, 19.702], [9.629, 4.226, 23.473], [2.91, 7.72, 22.068], [3.335, 3.03, 15.475], [5.533, 8.178, 17.565], [0.389, 0.736, 21.88], [8.202, 8.7, 16.709], [1.161, 5.937, 20.262], [4.381, 4.222, 23.466], [4.429, 1.913, 16.894], [8.958, 0.768, 20.05], [5.669, 2.476, 23.841], [4.369, 2.014, 19.267], [0.385, 4.224, 21.89], [9.63, 7.727, 23.462], [2.779, 4.718, 16.442], [8.984, 6.577, 17.449], [3.23, 2.469, 23.896], [8.778, 0.824, 18.024], [4.497, 3.943, 17.632], [0.421, 9.478, 23.824], [5.216, 0.731, 15.362], [1.798, 9.474, 22.357], [0.387, 7.722, 21.879], [2.914, 0.727, 22.07], [3.231, 9.472, 23.882], [0.117, 7.802, 17.676], [6.292, 9.66, 16.233], [3.994, 7.641, 19.07], [5.203, 8.378, 15.024], [8.48, 5.982, 23.894], [9.633, 0.728, 23.464], [5.64, 0.734, 21.882], [1.794, 2.474, 22.37], [4.434, 9.568, 19.733], [5.669, 9.475, 23.828], [4.201, 5.848, 19.92], [7.046, 5.976, 22.366], [0.437, 4.121, 19.62], [8.161, 4.227, 22.087], [8.876, 7.014, 19.344], [3.231, 5.976, 23.892], [0.274, 7.691, 19.723], [7.048, 9.478, 22.365], [1.958, 2.78, 20.284], [7.36, 9.851, 20.243], [9.768, 9.702, 17.416], [9.649, 4.786, 18.089], [4.378, 7.721, 23.456], [1.793, 5.971, 22.369], [8.482, 9.477, 23.893], [3.658, 3.954, 19.516], [0.42, 5.978, 23.84], [7.045, 2.478, 22.372], [2.864, 0.853, 17.069], [7.164, 2.082, 20.185], [3.545, 6.583, 17.356], [2.168, 8.399, 19.471], [6.525, 3.516, 15.166], [7.356, 9.781, 14.374], [6.48, 6.046, 14.171], [9.729, 2.57, 19.809], [8.482, 2.476, 23.9], [5.669, 5.975, 23.833], [0.421, 2.473, 23.843], [2.91, 4.223, 22.084], [4.227, 4.262, 13.301], [9.894, 6.832, 15.292], [6.064, 0.683, 17.685], [2.026, 4.256, 18.325], [0.188, 10.116, 15.767], [6.086, 8.356, 12.822], [7.814, 3.108, 18.014], [2.123, 0.915, 14.642], [7.64, 8.546, 10.618], [7.193, 5.702, 16.562], [8.94, 6.79, 9.933], [8.872, 4.622, 14.673], [2.345, 0.442, 19.305], [9.59, 8.957, 14.156], [1.664, 7.763, 12.474], [0.2, 0.17, 12.963], [6.555, 1.608, 13.602], [10.337, 9.795, 19.499]]}, "structure_after_r2SCAN": {"cell_angstrom": [10.5, 10.5, 29.0], "elements": "Si Si O O O O O Si O O Si O O O Si O O O Si O O Si Si O O O O Si O O O O Si O Si O Si O Si O O O O O Si O Si Si Si O O Si Si O O O O O O Si O O O O O Si O Si Si O Si O O O O Hf O Hf Hf Hf O O O O O O Hf Hf Hf O O O Hf Hf Hf O O O O O Hf O O O O Hf Hf O O Hf O Hf O O O Hf Hf O O O Hf Hf O O Hf O Hf Hf O Hf O Hf O O O O O O O O O O O O Sr O O O O La Sr Sr O O La O Sr La O O La O", "tags": "000111010100000011001001000110110001111011011111100000000101101100010110222122122112112112122112112122221111222212121212121111222122111111112222111111111111111111", "positions_angstrom": [[7.484, 8.54, 6.064], [7.099, 0.85, 6.053], [1.597, 6.34, 5.722], [3.767, 2.001, 12.722], [6.296, 3.556, 11.94], [8.477, 0.437, 11.496], [4.735, 9.194, 8.73], [2.972, 8.496, 11.606], [6.748, 2.186, 5.186], [9.001, 1.824, 13.62], [2.865, 2.581, 6.189], [6.34, 3.605, 7.297], [8.898, 7.745, 6.111], [1.711, 3.65, 5.752], [1.023, 4.974, 6.363], [5.766, 0.5, 6.952], [0.668, 5.399, 13.158], [9.836, 7.281, 11.976], [5.43, 6.338, 5.828], [4.28, 2.982, 5.549], [7.851, 2.844, 9.912], [6.027, 9.98, 8.203], [9.657, 0.68, 7.883], [10.077, 4.365, 9.77], [5.428, 6.012, 7.443], [2.886, 7.628, 7.679], [1.308, 4.886, 7.965], [7.409, 5.044, 14.912], [4.302, 7.63, 11.737], [9.919, 5.189, 6.171], [6.779, 0.244, 9.402], [1.04, 4.734, 15.577], [6.574, 5.019, 8.079], [10.076, 2.051, 8.677], [5.82, 3.424, 5.756], [2.363, 3.669, 10.01], [8.056, 10.101, 10.182], [3.082, 9.995, 12.241], [10.431, 5.411, 14.655], [6.456, 7.503, 5.398], [3.482, 1.197, 10.191], [1.243, 5.99, 10.586], [7.07, 8.876, 7.612], [3.959, 5.904, 14.905], [6.417, 3.524, 10.383], [6.654, 5.04, 9.692], [0.784, 6.572, 12.069], [4.01, 0.774, 11.735], [9.725, 1.207, 12.353], [3.097, 2.569, 7.788], [2.08, 8.963, 5.592], [1.762, 10.338, 6.423], [2.645, 7.499, 6.074], [8.332, 1.097, 7.072], [2.472, 10.2, 7.867], [7.482, 9.965, 5.252], [10.321, 6.966, 8.122], [2.514, 8.672, 10.05], [4.007, 6.961, 5.384], [1.2, 4.721, 9.55], [5.517, 0.19, 11.884], [2.395, 1.121, 5.668], [9.293, 10.096, 9.067], [5.016, 3.139, 9.618], [0.201, 0.15, 6.752], [9.241, 6.435, 7.001], [7.943, 5.784, 7.692], [9.475, 2.854, 9.939], [3.154, 8.936, 8.6], [10.183, 2.348, 11.28], [3.477, 2.607, 9.385], [5.884, 4.93, 5.1], [5.887, 4.454, 21.7], [5.889, 7.955, 21.694], [8.414, 0.961, 21.894], [5.32, 6.84, 16.043], [8.411, 7.959, 21.891], [4.63, 0.954, 23.277], [5.998, 0.736, 19.527], [9.88, 4.457, 23.289], [3.16, 7.951, 21.884], [3.48, 3.195, 15.346], [5.756, 8.306, 17.477], [0.64, 0.967, 21.696], [8.395, 8.872, 16.566], [1.395, 6.164, 20.079], [4.632, 4.452, 23.283], [4.647, 2.117, 16.739], [9.204, 0.987, 19.881], [5.92, 2.706, 23.657], [4.615, 2.244, 19.05], [0.636, 4.455, 21.706], [9.88, 7.958, 23.278], [2.916, 4.893, 16.289], [9.133, 6.774, 17.333], [3.481, 2.7, 23.712], [9.011, 1.016, 17.851], [4.681, 4.198, 17.434], [0.672, 9.709, 23.64], [5.379, 0.861, 15.224], [2.048, 9.705, 22.173], [0.638, 7.953, 21.696], [3.164, 0.958, 21.887], [3.481, 9.702, 23.698], [0.297, 7.962, 17.515], [6.454, 9.784, 16.112], [4.198, 7.869, 18.946], [5.313, 8.494, 14.969], [8.73, 6.213, 23.711], [9.884, 0.958, 23.281], [5.891, 0.965, 21.698], [2.044, 2.705, 22.186], [4.652, 9.808, 19.564], [5.92, 9.706, 23.645], [4.425, 6.067, 19.758], [7.296, 6.207, 22.183], [0.663, 4.345, 19.462], [8.412, 4.458, 21.903], [9.058, 7.244, 19.216], [3.482, 6.207, 23.709], [0.487, 7.9, 19.56], [7.299, 9.709, 22.181], [2.207, 3.008, 20.112], [7.597, 10.078, 20.059], [9.965, 9.876, 17.274], [9.848, 5.01, 17.952], [4.629, 7.952, 23.273], [2.044, 6.202, 22.185], [8.733, 9.708, 23.709], [3.886, 4.18, 19.336], [0.671, 6.209, 23.657], [7.296, 2.708, 22.188], [3.095, 1.04, 16.928], [7.413, 2.305, 19.988], [3.675, 6.808, 17.236], [2.37, 8.648, 19.329], [6.585, 3.656, 15.024], [7.469, 9.833, 14.249], [6.667, 6.175, 14.004], [9.99, 2.768, 19.61], [8.732, 2.707, 23.717], [5.92, 6.206, 23.649], [0.672, 2.704, 23.66], [3.161, 4.454, 21.9], [4.361, 4.319, 13.245], [10.005, 6.892, 15.168], [6.298, 0.859, 17.506], [2.229, 4.47, 18.171], [0.368, 10.253, 15.619], [6.139, 8.385, 12.779], [8.099, 3.277, 17.794], [2.258, 1.054, 14.571], [7.689, 8.602, 10.648], [7.34, 5.826, 16.429], [8.962, 6.819, 9.949], [8.974, 4.655, 14.591], [2.558, 0.673, 19.153], [9.716, 9.041, 14.063], [1.805, 7.748, 12.476], [0.348, 0.15, 12.743], [6.728, 1.661, 13.499], [10.554, 9.995, 19.338]]}, "run_times": ["melt and quench of 2 cells with the learned potential PET-MAD, 64 runs (162 atoms): 2,197 to 5,242 s each on 4 vCPUs (AMD EPYC, Intel Xeon).", "r²SCAN relaxation, 128 runs (162 atoms): 117 to 1,333 s each on 16 vCPUs (AMD EPYC, Intel Xeon).", "HSE06 single point, 4 runs (162 atoms): 443 to 691 s each on 16 vCPUs (AMD EPYC)."]}